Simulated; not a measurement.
{"formula": "LaYCo17", "space_group": "R3m", "property": "magnetic ground state among collinear orders", "method": {"name": "r²SCAN", "program": "dft", "known_error": "On metals of V to Ni other than oxides and halides in our tests, it told rightly whether a magnet has a net moment or is an antiferromagnet in 82 of 96, made strong magnets' net moments 14% too large on average, and gave moments to 13 of 22 that have no magnetic order. Its competing phases and elements may have used any of our builds. Put on one zero, their energies agreed within 0.13 meV per atom in nine of ten, but about one magnetic run in fifty ended in another state."}, "notes": ["The moments are spins alone, and a site's is that within a sphere whose radius is about 0.4 of its atom's shortest bond.", "A label such as Co1 counts that element's sites, in the structure's order.", "Moments that are too large can reverse the polarisation's sign, as they do in iron.", "r²SCAN puts the magnetic metals Cr, Fe and Co too low in energy beside many of their compounds, so one that has been made can seem unstable, most of all where that element is among its competing phases.", "In our tests r²SCAN made most magnetic metals' net moments too large, a few by over half. A weak moment can be several times too large, and even a large one may not be real."], "caution": "Some of these results are doubtful; see the notes after them.", "structure": {"cell": {"a": 8.332, "c": 12.175}, "sites": [["La", "3a", 0, 0, -0.0001], ["Y", "3a", 0, 0, 0.3125], ["Co", "3a", 0, 0, 0.5592], ["Co", "3a", 0, 0, 0.7476], ["Co", "9b", 0.1644, 0.8356, 0.8328], ["Co", "9b", 0.1657, 0.8343, 0.486], ["Co", "9b", 0.1693, 0.8307, 0.1473], ["Co", "18c", 0.0478, 0.3805, 0.3209]], "relaxed_in": "r²SCAN", "starting_structure": "a guess, made by putting other elements into another crystal's structure, and relaxing or resizing it with learned potentials"}, "values": {"magnetic_order": "ferromagnetic", "kind_of_order_is_decided_in_this_method": true, "net_moment_μB_per_formula_unit": 28.59, "magnetisation_T": 1.37, "site_moments_μB": {"La": -0.28, "Y": -0.28, "Co1": 1.97, "Co2": 1.97, "Co3": 1.86, "Co4": 1.91, "Co5": 1.9, "Co6": 1.89}, "spin_polarisation_at_fermi_level_percent": -67, "list_of_orders": [{"order": "parallel spins", "energy_meV_per_magnetic_atom": 0}, {"order": "spins opposed in all of the Co1–Co2 pairs at 2.29 Å, none of the Co4–Co6 pairs at 2.36 Å, none at 2.39 Å and all of the Co1–Co4 pairs at 2.55 Å", "energy_meV_per_magnetic_atom": 64}, {"order": "spins opposed in all of the Co1–Co2 pairs at 2.29 Å, none of the Co4–Co6 pairs at 2.36 Å, none at 2.39 Å and none of the Co1–Co4 pairs at 2.55 Å", "energy_meV_per_magnetic_atom": 65}]}, "ground_state": {"method": "r²SCAN", "program": "dft", "energy_above_hull_meV_per_atom": 20}, "notes_on_the_results": {"notes": ["By their coarse meshes of k-points, the list's energies can be several meV off.", "The polarisation is averaged over about 0.1 eV, and is negative since it favours the minority spin.", "The opposed moments on La and Y are too small to count in the order's name, and over 0.5 μB they would make it ferrimagnetic.", "This is the lowest state found from 47 collinear starts. The list's distances and energies, per Co, are from rougher runs with fewer k-points, on the structure relaxed from parallel spins. The list leaves out further states, from +96 up."]}}